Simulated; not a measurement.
{"material": "amorphous Ti₃₉Hf₃₇Zr₂₄ oxide", "nominal_atomic_percent": {"Hf": 12.33, "O": 66.67, "Ti": 13.0, "Zr": 8.0}, "how_its_cells_were_made": "The learned potential PET-MAD-S 1.6 cooled 6 melts of about 100 atoms (starting temperature 4000 to 4500 K) at 87 to 99 K/ps, with its pressure corrected to DFT's, to 45% of their starting temperature, and then to 300 K in a few ps. VASP, in r²SCAN+rVV10 without spin, then relaxed each glass's atoms and volume at 0 K. Springs kept the hot anions from pairing. So fast a quench leaves more disorder than a real glass has, and the composition may really crystallise or unmix.", "cell": "Number 6 of 6. One cell's values scatter about the glass's.", "atoms_in_the_cell": {"Hf": 13, "O": 68, "Ti": 13, "Zr": 8}, "structure": {"method": "A learned potential's quench, last relaxed in r²SCAN+rVV10 by our DFT code.", "cubic_cell_side_angstrom": 10.767, "positions_angstrom": {"Hf": [[10.42, 6.46, 7.86], [6.76, 10.61, 1.65], [10.3, 8.76, 5.64], [6.68, 2.55, 3.42], [1.86, 2.7, 3.24], [2.17, 3.65, 10.72], [3.17, 6.34, 9.38], [5.36, 2.65, 10.59], [4.3, 0.48, 7.81], [8.69, 9.13, 9.59], [7.04, 10.74, 6.25], [5.69, 7.6, 7.5], [3.73, 8.1, 1.82]], "O": [[8.67, 9.84, 5.4], [0.87, 5.24, 6.9], [0.46, 2.83, 10.33], [1.03, 4.35, 2.41], [4.6, 6.93, 5.75], [5.75, 1.42, 8.8], [10.68, 8.74, 10.44], [1.81, 5.65, 0.18], [3.05, 1.92, 7.0], [10.59, 2.13, 3.1], [3.44, 2.15, 9.86], [9.21, 2.61, 8.86], [1.51, 3.04, 5.27], [5.2, 6.49, 9.16], [8.07, 7.83, 0.53], [2.93, 8.01, 10.66], [7.85, 10.25, 8.05], [6.99, 6.96, 5.92], [3.25, 10.18, 9.13], [7.83, 7.0, 3.36], [5.09, 0.93, 5.9], [8.19, 3.91, 3.72], [3.83, 8.35, 3.93], [7.37, 2.56, 10.38], [3.56, 3.77, 3.69], [3.59, 4.37, 6.16], [0.75, 0.05, 7.7], [10.39, 7.94, 3.75], [5.47, 5.68, 3.66], [7.32, 7.69, 8.85], [1.22, 7.11, 9.03], [5.79, 3.49, 1.8], [5.7, 3.25, 5.04], [3.11, 9.93, 5.96], [3.32, 10.11, 2.0], [1.24, 8.26, 6.66], [5.53, 0.88, 3.11], [8.0, 1.37, 2.27], [0.54, 2.54, 7.59], [2.92, 1.24, 4.33], [10.01, 1.65, 5.64], [9.29, 4.07, 1.11], [7.2, 5.09, 10.39], [2.48, 2.13, 1.42], [3.26, 6.02, 2.57], [0.4, 10.41, 4.69], [9.62, 6.87, 6.03], [5.15, 0.88, 0.63], [5.5, 9.56, 7.44], [5.31, 6.71, 1.06], [4.16, 4.44, 0.2], [6.01, 9.52, 4.89], [5.71, 8.95, 2.32], [2.21, 6.5, 4.86], [1.66, 7.91, 2.02], [7.73, 1.77, 7.2], [8.76, 4.38, 6.55], [9.58, 5.36, 9.25], [9.97, 8.53, 8.0], [7.62, 1.24, 4.73], [10.15, 5.31, 3.95], [9.49, 0.35, 9.66], [7.33, 10.41, 10.53], [1.21, 0.2, 10.26], [8.6, 9.68, 2.55], [3.47, 7.64, 7.75], [2.58, 4.45, 8.77], [10.33, 6.7, 1.5]], "Ti": [[3.8, 5.48, 4.64], [4.78, 5.11, 1.89], [1.9, 3.85, 7.08], [4.08, 2.61, 5.39], [6.72, 6.76, 10.43], [9.84, 3.84, 2.79], [9.3, 2.72, 6.95], [2.94, 8.09, 5.96], [7.77, 1.18, 9.05], [0.91, 7.32, 0.37], [9.03, 7.9, 2.33], [0.17, 1.39, 9.25], [8.75, 4.01, 10.19]], "Zr": [[4.26, 10.41, 4.06], [1.26, 1.03, 5.97], [3.09, 0.45, 0.3], [1.01, 6.35, 3.18], [1.34, 9.25, 8.83], [8.39, 5.62, 5.04], [6.01, 7.69, 4.17], [9.28, 0.56, 3.87]]}}, "density": {"method": "The volume that VASP's r²SCAN+rVV10 gave after the learned potential's quench.", "known_error": "It was 4% from the measured density (root mean square) in 45 oxide glasses and dense films.", "g_per_cm3": 6.33}, "thermal_conductivity": {"method": "Calculated by the harmonic theory of Allen and Feldman, in r²SCAN+rVV10 without spin, by our plane-wave PAW DFT code. That relaxed the cell's atoms again at its volume, to 0.003 eV/Å, and found its force constants by perturbation theory, at 500 eV and Γ. They were interpolated to 4×4×4 wavevectors, with the long-ranged forces of the Born charges. A mode's diffusivity sums its couplings to the others by the heat flux, and we gave that sum's delta function a Gaussian's standard deviation of 1.2 meV, which is four spacings of the lower half of the modes. The modes have Bose–Einstein statistics, and the structure is frozen at every temperature. Anharmonicity, the long free paths of sound waves, any electrons' heat and a film's interfaces are left out.", "known_error": "It usually reads low, and it failed its check on films. For about 55 bulk oxide glasses at room temperature, it gave a median 0.8 of the measured value, and 0.65 to 1.1 for eight in ten. About a quarter of those were measured as diffusivities, which we multiplied by our own heat capacities. For 19 oxide and nitride films the median was 0.8 too, but that range was 0.5 to 1.6, and it predicted the changes between one laboratory's films no better than assuming none. In–Zn and In–Ga–Zn oxides read 0.45 to 0.75, and no oxide of Hf or Zr could be checked. Other temperatures are nearly unchecked, and the cold values can be much lower still, as Si₃N₄'s was at 100 K.", "at_300_k_w_per_m_k": 0.916, "along_x_y_and_z_at_300_k_w_per_m_k": [0.863, 0.96, 0.926], "by_temperature_w_per_m_k": {"100 K": 0.41, "150 K": 0.596, "200 K": 0.738, "250 K": 0.842, "300 K": 0.916, "400 K": 1.01, "500 K": 1.06, "600 K": 1.09}}, "dielectric_response": {"method": "Perturbation theory in r²SCAN+rVV10 by our DFT code, on a shifted 2×2×2 mesh, with the ions' part from the harmonic modes at Γ. One soft mode can dominate that part in a cell.", "known_error": "These weren't themselves checked against measurements. In 356 oxide cells both constants were a median 2% above those of a method in VASP, whose static constant erred by about 25% against measured oxides. That one was 1.6 to 1.8 times too high for five of nine films with much La or Zr, and only 0.4 to 0.6 of the four highest measured constants, those of Nb₂O₅, SrTa₂O₆, LaLuO₃ and a bismuth borate.", "electronic_dielectric_constant": 4.81, "static_dielectric_constant": 22.5, "mean_born_charges_e": {"Hf": 5.29, "O": -2.56, "Ti": 4.89, "Zr": 5.24}}, "run_times": ["r²SCAN+rVV10 relaxation, perturbation theory with a field and Allen–Feldman sums in our DFT code (102 atoms): 689 s on 16 vCPUs (AMD EPYC)."]}